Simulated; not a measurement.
{"material": "amorphous Sr₀.₇Ga₀.₃O₁.₁₅ on Ge", "family": "amorphous insulators on silicon, germanium and other cubic channels", "design": {"channel": "Ge", "host": "Sr", "guest": "Ga", "share": 0.3, "nitrogen": 0}, "what": "one cell of amorphous Sr₀.₇Ga₀.₃O₁.₁₅", "formula": "Ga14Sr33O54", "method": "Quenched from the melt with the learned potential PET-MAD, which also gave the vibrations, and relaxed with its cell in r²SCAN (our DFT code). The gap with vibrations is from one snapshot, so its difference from the gap at rest is noisy. A gap is at Γ. It passes over one filled level for every 20 anions, and up to as many empty ones that are spread over fewer than ten atoms. Our DFT code is version 0.2.0, and VASP is version 6.6.1, in our patched build r10. PET-MAD gives forces in two ways, as the gradient of its energy and by a quicker direct prediction, which needn't agree with it. This cell was quenched with the gradient, and the glasses in the method's own check against measurements with the direct forces. The optical permittivity is from r²SCAN in VASP.", "check_against_measurements": {"summary": "This method failed its check, against internal photoemission from one group on 12 channels and photoemission from seven groups on silicon. Between channels, a change in the insulator's conduction edge over the channel's valence edge was 0.68 eV off (root mean square), where 0.5 was allowed and predicting no change gives 0.70. A change of insulator was 0.69 eV off for electrons, against 0.64, and 0.87 for holes, against 0.92. Without silica, both were about twice as far off as predicting no change. Against internal photoemission, the conduction edges of insulators other than silica lay 0.5 eV too low on silicon, on average, and 0.5 eV too high on germanium. Barriers for holes were 0.7 eV too high on average, and Al₂O₃'s and HfO₂'s on silicon 0.9 to 2.3 eV too high. Nine of the alloy channels weren't compared, SiGe among them. The channel's gap, which the barrier for electrons subtracts, is unchecked, as are the density, the permittivity and the bonds.", "properties": {}}, "caveats": ["By our own rule, a cell is partly crystallised if its cations' strongest Bragg peak is over half a perfect crystal's. Glassy ones have 0.15 to 0.4 of it, and some lie between.", "The hybrid's gaps of these glasses can miss those of real films by about 2 eV either way. Silica's is 9.9 eV against a measured 8.9 (Afanas'ev and Stesmans, 2000)."], "quench_ps": 13.8, "partly_crystallised": false, "density_g_cm3": 4.312, "optical_permittivity_zz": 3.08, "gap_ev": {"r2scan": 2.972, "hse06": 3.967, "dielectric_dependent_pbe0": 5.354, "dielectric_dependent_pbe0_with_vibrations": 5.075}, "cations": {"Ga": {"anions_around": 4.0, "median_bond_angstrom": 1.857}, "Sr": {"anions_around": 5.545, "median_bond_angstrom": 2.532}}, "largest_force_left_ev_angstrom": 0.045, "structure_from_learned_potential": {"lattice_angstrom": [[12.22, 0.0, 0.0], [0.0, 12.22, 0.0], [0.0, 0.0, 12.22]], "sites_fractional": [["O", 0.6476, 0.8717, 0.2565], ["Ga", 0.2354, 0.2895, 0.8285], ["Sr", 0.9064, 0.8124, 0.8388], ["Sr", 0.5635, 0.4777, 0.4795], ["Ga", 0.1987, 0.0634, 0.5174], ["O", 0.952, 0.3447, 0.9539], ["O", 0.5792, 0.8956, 0.5241], ["Ga", 0.6707, 0.0134, 0.2108], ["O", 0.8162, 0.0246, 0.1713], ["O", 0.9297, 0.2534, 0.438], ["Sr", 0.8664, 0.1985, 0.255], ["O", 0.9091, 0.4234, 0.273], ["O", 0.8957, 0.4712, 0.7327], ["O", 0.1136, 0.7701, 0.3113], ["Sr", 0.3486, 0.5252, 0.0234], ["Sr", 0.2087, 0.5456, 0.5455], ["O", 0.389, 0.1464, 0.2106], ["O", 0.8503, 0.6434, 0.1438], ["Sr", 0.801, 0.835, 0.1118], ["O", 0.7573, 0.6755, 0.7929], ["O", 0.2752, 0.3717, 0.5078], ["Sr", 0.6285, 0.8132, 0.6953], ["O", 0.1228, 0.3321, 0.7346], ["Sr", 0.8898, 0.1096, 0.0054], ["O", 0.2605, 0.7234, 0.5034], ["O", 0.8575, 0.9258, 0.658], ["Sr", 0.0713, 0.4737, 0.8629], ["O", 0.5762, 0.3763, 0.2969], ["O", 0.8056, 0.1641, 0.6064], ["O", 0.7591, 0.2916, 0.1082], ["Sr", 0.3951, 0.0829, 0.7795], ["Sr", 0.4217, 0.7909, 0.8977], ["Sr", 0.105, 0.2953, 0.5364], ["O", 0.5652, 0.9688, 0.8284], ["Sr", 0.748, 0.8898, 0.427], ["O", 0.3251, 0.0377, 0.5915], ["O", 0.1637, 0.9327, 0.4556], ["Sr", 0.4656, 0.0185, 0.4331], ["O", 0.9132, 0.014, 0.4082], ["Sr", 0.0938, 0.0351, 0.2743], ["Sr", 0.561, 0.2315, 0.157], ["O", 0.3014, 0.9224, 0.84], ["O", 0.763, 0.4314, 0.4723], ["O", 0.2249, 0.382, 0.9519], ["Sr", 0.1715, 0.7759, 0.1229], ["Ga", 0.8327, 0.5517, 0.8396], ["O", 0.3696, 0.8625, 0.3302], ["Sr", 0.9959, 0.8478, 0.5112], ["Sr", 0.0375, 0.3885, 0.1261], ["Ga", 0.9033, 0.4052, 0.4225], ["O", 0.951, 0.6238, 0.9023], ["Sr", 0.4618, 0.7336, 0.4864], ["Sr", 0.7367, 0.4768, 0.1869], ["O", 0.0716, 0.8719, 0.7175], ["Ga", 0.2352, 0.8155, 0.3866], ["O", 0.0207, 0.484, 0.4786], ["O", 0.5971, 0.8052, 0.0148], ["Sr", 0.3877, 0.9683, 0.1474], ["Sr", 0.2628, 0.8544, 0.6633], ["O", 0.7708, 0.2205, 0.8757], ["O", 0.5854, 0.0371, 0.0817], ["O", 0.3618, 0.283, 0.742], ["O", 0.0876, 0.5839, 0.099], ["Sr", 0.5053, 0.735, 0.196], ["Ga", 0.6291, 0.9448, 0.9643], ["O", 0.9907, 0.8095, 0.0291], ["O", 0.3591, 0.4065, 0.1901], ["Ga", 0.912, 0.1188, 0.5122], ["O", 0.4643, 0.5861, 0.8563], ["Sr", 0.6261, 0.6186, 0.9531], ["Ga", 0.3842, 0.3501, 0.6119], ["Sr", 0.9243, 0.2713, 0.754], ["Ga", 0.9673, 0.6581, 0.0483], ["Ga", 0.4802, 0.4817, 0.2397], ["Ga", 0.7998, 0.3341, 0.9685], ["O", 0.5484, 0.5477, 0.12], ["O", 0.6404, 0.1155, 0.3196], ["O", 0.4953, 0.2884, 0.5272], ["Sr", 0.3528, 0.2807, 0.3522], ["Ga", 0.4776, 0.6029, 0.7081], ["O", 0.3519, 0.7282, 0.0715], ["O", 0.7546, 0.4767, 0.9477], ["Sr", 0.8075, 0.5879, 0.5901], ["O", 0.8613, 0.723, 0.4496], ["O", 0.0493, 0.0936, 0.5935], ["O", 0.1934, 0.1624, 0.4084], ["O", 0.0407, 0.1915, 0.1586], ["Ga", 0.9888, 0.9963, 0.7023], ["Sr", 0.741, 0.0638, 0.7657], ["O", 0.4796, 0.594, 0.3433], ["O", 0.7781, 0.945, 0.9343], ["O", 0.9693, 0.0704, 0.8285], ["Sr", 0.9733, 0.6262, 0.3145], ["O", 0.2446, 0.1545, 0.8962], ["O", 0.2003, 0.9838, 0.1125], ["Sr", 0.1449, 0.9857, 0.9193], ["Sr", 0.2385, 0.2067, 0.0858], ["Sr", 0.6776, 0.2453, 0.4693], ["O", 0.4012, 0.5057, 0.6213], ["O", 0.4324, 0.7488, 0.6938], ["O", 0.6014, 0.6224, 0.6122]]}, "structure_after_r2scan": {"lattice_angstrom": [[12.119, -0.207, 0.367], [-0.207, 12.282, 0.045], [0.367, 0.045, 12.258]], "sites_fractional": [["O", 0.6536, 0.8646, 0.266], ["Ga", 0.2295, 0.2834, 0.8287], ["Sr", 0.9018, 0.8094, 0.8405], ["Sr", 0.5657, 0.4776, 0.4756], ["Ga", 0.1939, 0.0561, 0.5161], ["O", 0.9513, 0.3506, 0.9449], ["O", 0.5864, 0.9059, 0.5347], ["Ga", 0.6709, 0.0076, 0.2207], ["O", 0.8184, 0.0241, 0.177], ["O", 0.9362, 0.249, 0.4323], ["Sr", 0.8587, 0.2043, 0.2547], ["O", 0.9007, 0.4204, 0.2653], ["O", 0.8989, 0.4698, 0.7316], ["O", 0.1435, 0.7311, 0.3184], ["Sr", 0.3219, 0.5384, 0.038], ["Sr", 0.2451, 0.5546, 0.408], ["O", 0.3833, 0.1667, 0.1887], ["O", 0.8614, 0.6431, 0.1439], ["Sr", 0.8039, 0.8326, 0.1133], ["O", 0.7599, 0.668, 0.7934], ["O", 0.2863, 0.3863, 0.5004], ["Sr", 0.6404, 0.813, 0.6964], ["O", 0.1222, 0.323, 0.7355], ["Sr", 0.8874, 0.1156, 0.0073], ["O", 0.2719, 0.7296, 0.5059], ["O", 0.8529, 0.9225, 0.6684], ["Sr", 0.0824, 0.4798, 0.8429], ["O", 0.5571, 0.3818, 0.2858], ["O", 0.8093, 0.1613, 0.6131], ["O", 0.7617, 0.2917, 0.1094], ["Sr", 0.3856, 0.0768, 0.7743], ["Sr", 0.4236, 0.7957, 0.9], ["Sr", 0.1126, 0.3099, 0.5361], ["O", 0.5632, 0.9612, 0.8446], ["Sr", 0.7545, 0.8838, 0.4276], ["O", 0.3128, 0.0213, 0.5917], ["O", 0.1568, 0.9334, 0.4358], ["Sr", 0.4702, 0.0188, 0.4453], ["O", 0.9148, 0.0099, 0.4146], ["Sr", 0.0859, 0.0543, 0.2823], ["Sr", 0.5704, 0.2251, 0.1544], ["O", 0.293, 0.9139, 0.8467], ["O", 0.7649, 0.4215, 0.4745], ["O", 0.2172, 0.3785, 0.9518], ["Sr", 0.1705, 0.7844, 0.1287], ["Ga", 0.8369, 0.5493, 0.8413], ["O", 0.3799, 0.8749, 0.3309], ["Sr", 0.9965, 0.8419, 0.5226], ["Sr", 0.0379, 0.3923, 0.1103], ["Ga", 0.907, 0.3986, 0.4138], ["O", 0.957, 0.6234, 0.8965], ["Sr", 0.4722, 0.7391, 0.4961], ["Sr", 0.7341, 0.4793, 0.1778], ["O", 0.0663, 0.8744, 0.7176], ["Ga", 0.2442, 0.8179, 0.39], ["O", 0.029, 0.4803, 0.451], ["O", 0.6056, 0.7951, 0.0207], ["Sr", 0.3805, 0.9796, 0.154], ["Sr", 0.2589, 0.8371, 0.6742], ["O", 0.7648, 0.2207, 0.8818], ["O", 0.5858, 0.0255, 0.0958], ["O", 0.3559, 0.2745, 0.7354], ["O", 0.1033, 0.5897, 0.0769], ["Sr", 0.5017, 0.7426, 0.1989], ["Ga", 0.6305, 0.9374, 0.9749], ["O", 0.9981, 0.8115, 0.0224], ["O", 0.3202, 0.4477, 0.2305], ["Ga", 0.9159, 0.118, 0.5133], ["O", 0.452, 0.5897, 0.8613], ["Sr", 0.6157, 0.6122, 0.9499], ["Ga", 0.3813, 0.352, 0.6094], ["Sr", 0.9258, 0.2705, 0.7545], ["Ga", 0.9782, 0.6593, 0.0394], ["Ga", 0.4659, 0.4917, 0.2448], ["Ga", 0.799, 0.3363, 0.9673], ["O", 0.536, 0.5543, 0.1224], ["O", 0.6344, 0.1156, 0.3221], ["O", 0.4943, 0.2824, 0.5249], ["Sr", 0.3618, 0.2791, 0.3517], ["Ga", 0.4778, 0.6025, 0.7119], ["O", 0.3511, 0.7412, 0.0795], ["O", 0.7513, 0.4768, 0.9541], ["Sr", 0.8057, 0.5794, 0.5937], ["O", 0.8639, 0.7202, 0.4546], ["O", 0.0482, 0.09, 0.591], ["O", 0.2005, 0.1648, 0.4154], ["O", 0.033, 0.197, 0.152], ["Ga", 0.9857, 0.9978, 0.7057], ["Sr", 0.7396, 0.0623, 0.7763], ["O", 0.4653, 0.5986, 0.3541], ["O", 0.781, 0.9459, 0.9412], ["O", 0.9667, 0.0738, 0.8293], ["Sr", 0.9697, 0.6229, 0.3146], ["O", 0.2363, 0.1478, 0.8937], ["O", 0.1918, 0.9889, 0.1206], ["Sr", 0.1329, 0.9779, 0.9263], ["Sr", 0.2301, 0.2031, 0.0785], ["Sr", 0.6801, 0.2361, 0.4879], ["O", 0.4237, 0.497, 0.6256], ["O", 0.4371, 0.748, 0.6988], ["O", 0.6083, 0.6299, 0.6095]]}, "run_times": ["r²SCAN and HSE06 on the channel's crystal in our DFT code (8 atoms): 44 s on 16 vCPUs (Intel Xeon).", "melt and quench of the insulator on the channel with PET-MAD, 10 runs (233 atoms): 810 to 2,174 s each on 16 vCPUs (AMD EPYC).", "r²SCAN relaxation of the stack in our DFT code, 10 runs (233 atoms): 256 to 824 s each on 16 vCPUs (AMD EPYC, Intel Xeon).", "melt, quench and vibrations of the glass with PET-MAD, on its energy's gradient, 6 runs (101 atoms): 3,035 to 3,146 s each on 4 vCPUs (AMD EPYC).", "r²SCAN relaxation of the glass in our DFT code, 6 runs (101 atoms): 178 to 667 s each on 16 vCPUs (AMD EPYC, Intel Xeon).", "levels of the glass in our DFT code, once with HSE06 and twice with dielectric-dependent PBE0, 6 runs (101 atoms): 271 to 488 s each on 16 vCPUs (AMD EPYC)."]}